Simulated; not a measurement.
{"formula": "YCu8Ag3", "space_group": "R3m", "property": "relaxed structure and formation energy", "method": {"name": "r²SCAN", "program": "dft", "known_error": "On alloys and other crystals with few anions or none in our tests, it missed measured formation enthalpies by 0.05 eV per atom and volumes by 1.5% on average. Its competing phases and elements may have used any of our builds. Put on one zero, their energies agreed within 0.13 meV per atom in nine of ten, but about one magnetic run in fifty ended in another state."}, "notes": ["A learned potential took the relaxation's first steps, and DFT finished it. No distortion of lower symmetry was looked for, except any that an order of spins or orbitals brings, so the crystal may be unstable against one.", "The hull is built from a list of measured and predicted phases of these elements, in the same method. Most of those were relaxed by a learned potential and then loosely by DFT, which in a few left the potential's cell as it was.", "In our tests the cohesive energies of 22 transition metals missed by 0.4 eV per atom on average, and a compound carries its elements' errors in proportion.", "The states at the Fermi level are averaged over about 0.1 eV.", "A label such as Cu1 counts that element's sites, in the structure's order.", "The formation energy is relative to hcp Y (ferromagnetic in r²SCAN, unlike the real metal; the moments lower that metal by about 40 meV per Y atom), fcc Cu and fcc Ag.", "Our list of phases has no other structure of this formula, so none was compared."], "values": {"formation_energy_eV_per_atom": -0.061, "energy_above_hull_meV_per_atom": 50, "cohesive_energy_eV_per_atom": 3.72, "band_gap_eV": 0.0, "states_at_fermi_level_per_eV_per_atom": 0.37, "unenhanced_sommerfeld_coefficient_mJ_per_K2_per_mol_of_atoms": 0.87, "density_g_per_cm3": 8.95, "volume_Å3_per_atom": 14.24, "magnetic_order": "none", "dimensions_of_bonding": 3, "is_polar": true, "nearest_neighbours_Å": {"Cu–Cu": 2.43, "Cu–Ag": 2.82, "Y–Cu": 2.9}, "neighbours": {"Y": "12 Cu (3 at 2.90, 6 at 2.93 and 3 at 2.94 Å) and 4 Ag at 3.08 Å", "Cu1": "6 Cu (3 at 2.43 and 3 at 2.44 Å) and 6 Ag at 2.89 Å [icosahedron]", "Cu2": "6 Cu (3 at 2.49 and 3 at 2.54 Å), 3 Y at 2.90 Å and 3 Ag at 2.92 Å [icosahedron]", "Cu3": "6 Cu (1 at 2.44, 2 at 2.45 and 3 at 2.49 Å), 5 Ag (1 at 2.82, 2 at 2.84 and 2 at 2.88 Å) and 1 Y at 2.94 Å [icosahedron]", "Cu4": "6 Cu at 2.43 to 2.54 Å, 4 Ag (1 at 2.83, 2 at 2.89 and 1 at 3.10 Å) and 2 Y at 2.93 Å [icosahedron]", "Ag1": "12 Cu (6 at 2.84, 3 at 2.92 and 3 at 3.10 Å), 1 Ag at 2.89 Å and 3 Y at 3.08 Å", "Ag2": "12 Cu (3 at 2.83, 6 at 2.88 and 3 at 2.89 Å) and 4 Ag (1 at 2.89 and 3 at 3.01 Å)", "Ag3": "12 Cu (3 at 2.82 and 9 at 2.89 Å), 3 Ag at 3.01 Å and 1 Y at 3.08 Å"}, "lowest_mixture_of_other_formulas": [{"formula": "YCu4Ag", "space_group": "F-43m", "share_of_atoms": 0.5, "formation_energy_eV_per_atom": -0.223, "structure_is_by_analogy": true}, {"formula": "Cu", "share_of_atoms": 0.333}, {"formula": "Ag", "share_of_atoms": 0.167}], "energy_above_that_mixture_meV_per_atom": 50}, "structure": {"cell": {"a": 4.94, "c": 24.263}, "sites": [["Y", "3a", 0, 0, 0], ["Cu", "3a", 0, 0, 0.1872], ["Cu", "3a", 0, 0, 0.6882], ["Cu", "9b", 0.1656, 0.8344, 0.7726], ["Cu", "9b", 0.1675, 0.8325, 0.2682], ["Ag", "3a", 0, 0, 0.3816], ["Ag", "3a", 0, 0, 0.5005], ["Ag", "3a", 0, 0, 0.873]], "relaxed_in": "r²SCAN", "before_relaxation": {"source": "a calculated one from the Alexandria database", "space_group": "R3m", "cell": {"a": 4.994, "c": 24.653}, "sites": [["Y", "3a", 0, 0, 0], ["Cu", "3a", 0, 0, 0.1868], ["Cu", "3a", 0, 0, 0.6877], ["Cu", "9b", 0.1658, 0.8342, 0.7721], ["Cu", "9b", 0.1674, 0.8326, 0.2681], ["Ag", "3a", 0, 0, 0.3807], ["Ag", "3a", 0, 0, 0.5], ["Ag", "3a", 0, 0, 0.873]]}}, "notes_on_the_results": {"notes": ["No lower state came from starting with parallel spins."]}, "run_times": {"relaxation_and_ground_state": ["The learned potential PET-MAD, first guess at the structure, which DFT may not use (12 atoms): 10 s on 4 vCPUs (AMD EPYC).", "r²SCAN single point, 5 runs (12 atoms): from 9 s (196 k-points, light settings) to 25 s (500 k-points) on 4 vCPUs (Intel Xeon), summing to 79 s.", "r²SCAN relaxation (12 atoms, 256 k-points, 5 steps): 28 s on 16 vCPUs (Intel Xeon).", "r²SCAN single point with band energies (12 atoms, 256 k-points, bands at 150 k-points): 29 s on 16 vCPUs (Intel Xeon).", "Together these used 21 vCPU-minutes."]}}